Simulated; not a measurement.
{"formula": "Ti6Ni7Al16", "space_group": "Fm-3m", "property": "Raman spectrum", "method": {"name": "harmonic modes at Γ, from force constants by perturbation theory in r²SCAN", "program": "The DFT code, with our own scripts for the modes and their symmetries", "known_error": "In our tests on 8 metals, half of 23 measured Raman lines were met within 2.1%, but three were 13 to 15% off."}, "notes": ["The lines' areas aren't calculated.", "The k-points can move a metal's low modes far: in our tests a denser mesh raised one by half in one metal, and made a large imaginary one real in another."], "caution": "Some of these results are doubtful; see the notes after them.", "values": {"lines_allowed_by_symmetry": 11, "strongest_line_cm-1": null, "strongest_line_percent_of_area": null, "strongest_line_efficiency_1e-9_per_cm_per_sr": null, "total_efficiency_1e-9_per_cm_per_sr": null, "lines": [{"frequency_cm-1": 84, "symmetry": "Eg", "kinetic_energy_and_motion": "Ti 98%"}, {"frequency_cm-1": 167, "symmetry": "T2g", "kinetic_energy_and_motion": "Ti 63%, Al 37%"}, {"frequency_cm-1": 175, "symmetry": "A1g", "kinetic_energy_and_motion": "Ti 95%"}, {"frequency_cm-1": 259, "symmetry": "T2g", "kinetic_energy_and_motion": "Al 98%"}, {"frequency_cm-1": 278, "symmetry": "Eg", "kinetic_energy_and_motion": "Al 98%"}, {"frequency_cm-1": 305, "symmetry": "A1g", "kinetic_energy_and_motion": "Al 95%"}, {"frequency_cm-1": 308, "symmetry": "T2g", "kinetic_energy_and_motion": "Al 99%"}, {"frequency_cm-1": 332, "symmetry": "T2g", "kinetic_energy_and_motion": "Al 68%, Ti 32%"}, {"frequency_cm-1": 405, "symmetry": "Eg", "kinetic_energy_and_motion": "Al 100%"}, {"frequency_cm-1": 415, "symmetry": "A1g", "kinetic_energy_and_motion": "Al 100%"}, {"frequency_cm-1": 417, "symmetry": "T2g", "kinetic_energy_and_motion": "Al 98%"}], "optical_modes_by_where_symmetry_allows_them": {"Raman": "3A1g + 3Eg + 5T2g", "infrared": "9T1u", "neither Raman nor infrared": "3A2u + 3Eu + 3T1g + 5T2u"}}, "structure": {"cell": {"a": 11.734}, "sites": [["Ti", "24e", 0.3173, 0, 0], ["Ni", "4a", 0, 0, 0], ["Ni", "24d", 0, 0.25, 0.25], ["Al", "32f", 0.119, 0.119, 0.119], ["Al", "32f", 0.3372, 0.3372, 0.3372]], "relaxed_in": "r²SCAN", "starting_structure": "a calculated one from the Materials Project"}, "ground_state": {"method": "r²SCAN", "program": "dft", "energy_above_hull_meV_per_atom": 0, "magnetic_order": "none"}, "notes_on_the_results": {"notes": ["In r²SCAN the crystal has no gap, so any laser would be in resonance.", "A separate calculation of its harmonic spectrum, by frozen waves, found no imaginary mode at its own wavevectors."]}, "run_times": {"this_property": ["r²SCAN DFPT Γ-point phonons with their ground state (29 atoms, 6×6×6 k-mesh): 52 min on 16 vCPUs (AMD EPYC)."]}}